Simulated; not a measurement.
{"formula": "C18H32Cl2N12O4Zn", "space_group": "P-1", "property": "orbital make-up of the electronic states", "method": {"name": "r²SCAN+rVV10, with Löwdin's projections of the states", "program": "our DFT code", "known_error": "In our tests on 61 crystals, our DFT code and VASP agreed within 0.05 eV on a centre and 1 point on a share nine times in ten, but another choice of orbitals often changes a share by 10 to 60% of itself, and typically moves a centre by 0.1 eV, or by 0.3 for an early metal's d and 0.7 for a metal's p."}, "notes": ["Our DFT code projects the states on free atoms' orbitals, made orthogonal by Löwdin's method, and our own script averages over energy, so counts and shares are approximate.", "A shell's centre is the mean energy of the middle 80% of its filled states, over all its element's atoms, and its marks are the means around their 10% and 90% points. Its count includes its share of the bonds, so a formally empty shell has one too.", "What a shell has below the lowest energy that is counted, as in the 2s bands of N, O and F, is left out, so its count can be short.", "In our tests against measurement (in arXiv:1505.05245 and arXiv:2007.11150), r²SCAN put the d states of Zn and Cd 1.6 to 3.2 eV too high.", "Energies are from the valence-band top, and states are counted down to −12 eV, or −17 for Zn 3d. A shell may have gaps between its marks, so its centre is a mean and needn't be a level. Weight in a distant band can pull a mark far out, and the centre too.", "The shares of the highest filled and the lowest empty state are means over any states that are degenerate with them. Those within 0.3 eV can differ, since a flatter band nearby can outweigh that state.", "The rest of the states lies in shells that aren't named, such as most elements' outer s, or in no orbital, as between the atoms. Most metals' empty p shells aren't projected on, so their neighbours' counts and shares take in part of that weight.", "The remaining notes are on the crystal's structure and ground state.", "In a crystal of molecules, the gap in r²SCAN+rVV10 was typically 35 to 45% narrower than by G₀W₀ in our tests."], "caution": "The crystal's structure or ground state is in some doubt; see the notes after the results.", "values": {"filled_shells": {"Zn 3d": {"electrons_per_atom": 10.0, "centre_eV": -3.9, "lower_mark_eV": -4.7, "upper_mark_eV": -1.9}, "C 2p": {"electrons_per_atom": 2.7, "centre_eV": -4.73, "lower_mark_eV": -9.5, "upper_mark_eV": -0.2}, "O 2p": {"electrons_per_atom": 5.0, "centre_eV": -3.79, "lower_mark_eV": -7.6, "upper_mark_eV": -1.4}, "N 2p": {"electrons_per_atom": 3.6, "centre_eV": -4.96, "lower_mark_eV": -10.0, "upper_mark_eV": -1.3}, "H 1s": {"electrons_per_atom": 0.6, "centre_eV": -6.78, "lower_mark_eV": -10.0, "upper_mark_eV": -4.5}, "Cl 3p": {"electrons_per_atom": 5.7, "centre_eV": -1.02, "lower_mark_eV": -1.6, "upper_mark_eV": -0.8}}, "shares_within_0.3_eV_of_the_valence_band_top_percent": {"C 2p": 89, "N 2p": 6, "Cl 3p": 3, "O 2p": 1, "the rest": 1}, "shares_within_0.3_eV_of_the_conduction_band_bottom_percent": {"C 2p": 57, "N 2p": 30, "H 1s": 2, "the rest": 11}, "shares_of_the_highest_filled_state_percent": {"C 2p": 90, "N 2p": 6, "Cl 3p": 3, "O 2p": 1}, "shares_of_the_lowest_empty_state_percent": {"C 2p": 59, "N 2p": 27, "H 1s": 1, "the rest": 12}}, "structure": {"cell": {"a": 8.439, "b": 8.301, "c": 10.727, "alpha": 71.99, "beta": 80.18, "gamma": 67.61}, "sites": [["Zn", "1a", 0, 0, 0], ["C", "2i", 0.1082, 0.4823, 0.7666], ["C", "2i", 0.1297, 0.3329, 0.8715], ["C", "2i", 0.0695, 0.6514, 0.2389], ["C", "2i", 0.1628, 0.0775, 0.2116], ["C", "2i", 0.2538, 0.9153, 0.7613], ["C", "2i", 0.3046, 0.6679, 0.9176], ["C", "2i", 0.3124, 1.0443, 0.2638], ["C", "2i", 0.3641, 0.9022, 0.1105], ["C", "2i", 0.4202, 0.6295, 0.815], ["O", "2i", 0.0353, 0.8076, 0.5243], ["O", "2i", 0.3432, 0.6489, 0.4068], ["N", "2i", -0.0182, 0.7503, 0.133], ["N", "2i", 0.0187, 0.5097, 0.3013], ["N", "2i", 0.2017, 0.8472, 0.883], ["N", "2i", 0.196, 0.9882, 0.116], ["N", "2i", 0.3845, 0.7876, 0.717], ["N", "2i", 0.4387, 0.9342, 0.1975], ["H", "2i", 0.0289, 0.081, 0.5355], ["H", "2i", 0.035, 0.1588, 0.2371], ["H", "2i", 0.1707, 0.5805, 0.7342], ["H", "2i", 0.0636, 0.4117, 0.3846], ["H", "2i", 0.1463, 0.762, 0.4767], ["H", "2i", 0.2134, 0.2828, 0.9511], ["H", "2i", 0.1674, 0.6789, 0.2728], ["H", "2i", 0.2033, 0.054, 0.7039], ["H", "2i", 0.2868, 0.5792, 1.0121], ["H", "2i", 0.3588, 0.5219, 0.4509], ["H", "2i", 0.3384, 0.0849, 0.3421], ["H", "2i", 0.4342, 0.8189, 0.0453], ["H", "2i", 0.4371, 0.1284, 0.7786], ["H", "2i", 0.4385, 0.6741, 0.4268], ["H", "2i", 0.4521, 0.8031, 0.6273], ["H", "2i", 0.5193, 0.5068, 0.8009], ["Cl", "2i", 0.3534, 0.256, 0.5248]], "relaxed_in": "r²SCAN+rVV10", "starting_structure": "a measured one from the Crystallography Open Database"}, "ground_state": {"method": "r²SCAN+rVV10", "program": "our DFT code", "energy_above_hull_meV_per_atom": 160, "magnetic_order": "none"}, "notes_on_the_results": {"notes": ["The remaining notes are on the crystal's structure and ground state.", "The crystal's relaxation moved far from the starting structure.", "Its volume ends 9% smaller and its cell's b ends 9% shorter than in the measured structure from which it began. The calculation leaves out thermal and zero-point expansion."]}, "run_times": {"this_property": ["Our DFT code, r²SCAN+rVV10 single point with density of states (69 atoms, 48 k-points, 336-point k-mesh for the density of states): 5.1 min on 16 vCPUs (Intel Xeon)."]}}